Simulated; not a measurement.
{"formula": "Mg2Ga2Al", "space_group": "P4/mbm", "property": "optical response and colour of a metal", "method": {"name": "r²SCAN", "program": "dft", "known_error": "In our tests on 21 metals, its reflectance near 633 nm missed the measured one by 4 percentage points in the median, but by 19 to 28 in copper, TiN and AuAl₂, and in an earlier test by 38 in VN."}, "notes": ["The spectrum is that of independent particles, without local fields or spin–orbit coupling. The free electrons' damping isn't calculated, but taken as 0.1 eV. The transitions between bands are smeared by 0.1 eV, and their lifetimes, which would smooth peaks and dips, are left out.", "A reflectance is a flat surface's at normal incidence, and the colour is that of its mirror reflection in daylight. They and ε are means over polarisations. The film is free-standing and has that mean ε, and the sunlight is AM1.5G. The sphere is far smaller than the wavelength, and a value for a range is a mean over photon energy. The dip is the lowest clear local minimum from 390 to 750 nm, and its place is only rough.", "The lowest plasmon is taken as the first energy at which ε₁ rises through zero with an ε₂ under 2, or under 5 if that zero is sharp. The strongest peak of energy loss can lie far higher. Over 8 eV ε₁ often grazes zero, so the plasmon can be many eV wide, and another zero could have counted. Its energy hasn't been tested against measurement."], "values": {"unscreened_plasma_energy_of_free_electrons_eV": 7.47, "least_unscreened_plasma_energy_over_polarisations_eV": 7.23, "polarisation_of_plasmon_and_onset": "none, as they are those of the mean ε", "lowest_plasmon_eV": 13.55, "interband_onset_eV": null, "reflectance_percent": {"450 nm": 78, "550 nm": 74, "633 nm": 57, "650 nm": 54}, "permittivity_at_633_nm": {"ε1": -10, "ε2": 31}, "dip_in_reflectance": {"wavelength_nm": 670, "reflectance_percent": 52}, "interband_ε2": {"0.5 eV": 45, "0.75 eV": 58, "1 eV": 30, "1.25 eV": 22, "1.5 eV": 28, "2 eV": 30, "3 eV": 10, "5 eV": 3.1}, "plasmonic_quality_−ε1/ε2_at_633_nm": 0.33, "colour_CIELAB": {"L*": 88, "a*": -8, "b*": -5, "C*": 9}, "sunlight_absorbed_by_an_opaque_piece_percent": 24, "daylight_through_a_10_nm_film_percent": 11, "width_of_hyperbolic_range_eV": 0.0, "absorption_of_a_small_sphere_in_water_um2_per_um3": {"400 to 700 nm": 8.4, "700 to 1350 nm": 4.8}, "mean_interband_ε2_from_800_to_2500_nm": 36}, "structure": {"cell": {"a": 6.722, "c": 4.18}, "sites": [["Mg", "4g", 0.1716, 0.6716, 0], ["Ga", "4h", 0.367, 0.867, 0.5], ["Al", "2b", 0, 0, 0.5]], "relaxed_in": "r²SCAN", "starting_structure": "a calculated one from the Alexandria database"}, "ground_state": {"method": "r²SCAN", "program": "dft", "energy_above_hull_meV_per_atom": 43, "magnetic_order": "none"}, "notes_on_the_results": {"notes": ["The free electrons' plasma energy is 7.47 eV (7.2 across c and 7.9 along c). With the transitions between bands, the lowest plasmon lies at 13.55 eV, where the mean ε₁ rises through zero and ε₂, with the free electrons' part, is 0.09. By axis, the lowest plasmons are: none under 8 eV across c and 1.83 eV along c.", "Up to 8 eV, the mean ε₂ of the transitions between bands has a local peak of 36 at 2.2 eV. It is already over 1 at 0.3 eV, the lowest energy that is looked at, so no onset is given. A clear window, in which it stays under 1 just above the plasmon, is looked for only where the plasmon lies under 5 eV.", "At 633 nm, by axis, ε is −19 + 44i across c and 7.8 + 3.2i along c. Depending on the polarisation, it reflects 73% across c and 25% along c, a contrast of 49 points by the unrounded values.", "Between 0.5 and 5 eV, a small sphere of it in water absorbs with its most prominent peak at 1.76 eV, where its cross-section for each volume is 28 μm² per μm³ and ε is −3.3 + 2.5i for the polarisation that absorbs most. By 5 eV that cross-section has risen further, to 59. The sphere's plasmon needs ε₁ near −3.5 and a small ε₂.", "From 1.83 eV to 2.31 eV, ε₁ is negative for one polarisation and positive for another, and that is the widest of several such stretches. But to count as hyperbolic it has to be larger in size than ε₂ in both, and no such range is 0.05 eV wide. Within that stretch it comes nearest at 2.19 eV, where ε is −29 + 37i across c and 25 + 31i along c."]}, "run_times": {"this_property": ["r²SCAN single point with independent-particle optics (10 atoms, 350 k-points, 175-point k-mesh for the optics, 107 bands, k·p interpolation between the k-points): 75 s on 4 vCPUs (AMD EPYC)."]}}